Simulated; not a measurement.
{"formula": "ScSbSe3", "space_group": "R3m", "property": "point defect", "of": {"defect": "Sn on Sb's site"}, "method": {"name": "r²SCAN+rVV10 supercell at one k-point, searched from several starting structures in PBEsol, corrected for its size, and set against HSE06's band edges", "program": "VASP 6.6.1, with our DFT code for the band edges and the permittivity, and pydefect 0.10.1 for the correction"}, "notes": ["Charges from +1 to −1 were calculated, in a supercell of 50 atoms whose images lie 10.4 Å apart. There, at one mean-value k-point, away from Γ, VASP relaxed nine defect structures with PBEsol, and then, with r²SCAN+rVV10, the best at each charge that the defect held. A relaxation stops, often at its first step in the second functional, once it is predicted to gain under 4 meV more in the first or 8 meV in the second, and that gain is counted. One that runs out of steps may have up to 50 meV left. The size correction (after Kumagai and Oba) uses a static permittivity of 12 to 53 by axis.", "Only the nearest neighbours are listed, so longer bonds may be left out.", "The remaining notes are on the crystal's structure and ground state.", "Without spin–orbit coupling, a narrow gap in r²SCAN+rVV10 of a compound of Sb, Te, Hg or Tl can be too wide as well as too narrow.", "With spin–orbit coupling a gap in r²SCAN+rVV10 is usually too narrow, so it needn't be nearer the real one than the gap without."], "caution": "Some of these results are doubtful; see the notes after them.", "structure": {"cell": {"a": 3.935, "c": 28.501}, "sites": [["Sc", "3a", 0, 0, 0], ["Sb", "3a", 0, 0, 0.2031], ["Se", "3a", 0, 0, 0.38], ["Se", "3a", 0, 0, 0.6077], ["Se", "3a", 0, 0, 0.8157]], "relaxed_in": "r²SCAN+rVV10", "starting_structure": "a calculated one, made by putting other elements into a structure from the Materials Project or the Crystallography Open Database and relaxing it with the learned potential PET-OMat"}, "values": {"host_band_gap_eV": 1.24, "stable_charges": [0, -1], "transition_levels": [{"charges": "0/-1", "above_valence_band_eV": 0.01, "below_conduction_band_eV": 1.23, "kind": "shallow acceptor"}], "formation_energy_with_fermi_level_at_valence_band_top_eV": {"0": 0.21, "-1": 0.22}, "formation_energy_with_fermi_level_in_mid_gap_eV": -0.4, "growth_for_these_energies": {"favours_the_defect": "most", "chemical_potentials_from_elements_at_0_K_eV": {"Sn": -0.58, "Sb": -0.16}, "in_equilibrium_with": ["the phases into which the crystal would decompose, in its place", "solid Sb₂Se₃ from the Materials Project", "solid SnSe₂ from the Materials Project", "solid SnSe from the Materials Project"]}}, "ground_state": {"method": "r²SCAN+rVV10", "program": "our DFT code", "energy_above_hull_meV_per_atom": 41, "magnetic_order": "none"}, "notes_on_the_results": {"notes": ["Aligned by the mean electrostatic potential, HSE06's valence-band top lies 0.09 eV below r²SCAN+rVV10's, and its conduction-band bottom 0.05 eV above r²SCAN+rVV10's, whose gap is 1.10 eV with the supercell's settings. These values leave out spin–orbit coupling, which narrows the ground state's gap by 0.26 eV. Unless it is said below, a deep level stays put while those edges move, so its depth changes by that edge's shift.", "The level (0/−1) is shallow: no deeper state of its hole was found by a search that began in PBEsol, and a hydrogen-like model with a calculated band mass of 0.77 free-electron masses binds it by roughly 0.01 eV.", "At a charge of −1, it has 6 Se at 2.84 to 3.07 Å, where Sb had 6 Se at 2.75 to 3.05 Å.", "These energies put the crystal 41 meV per atom above its competing phases of other formulas, so it is taken as level with them, which narrows the chemical potentials' range or fixes them.", "With the Fermi level at the valence-band top, the formation energy is 0.41 eV at a charge of +1. By these runs that charge is never stable, and in a larger cell the defect may not keep it.", "With the Fermi level less than 1.02 eV below the conduction-band bottom its energy is below zero, so it would form until it had pushed the Fermi level back.", "The remaining notes are on the crystal's structure and ground state.", "Another structure of this formula, one from Alexandria in space group P2_1/m, lies 14 meV per atom below the crystal."], "on_the_method": {"known_error": "Twenty donors' levels were 0.15 eV from measured ones on average, but the seven deeper than 0.1 eV were 0.4 off and the worst 1.4; formation energies were 0.5 eV off for Schottky and Frenkel pairs, nearly all in halides, and a like calculation of neutral oxygen vacancies was 0.8 eV off."}}, "run_times": {"this_property": ["Our DFT code, r²SCAN single point, 2 runs (5 atoms): 6 s (100 k-points) and 7 s (392 k-points) on 4 vCPUs (AMD EPYC).", "Our DFT code, r²SCAN single point with band energies, 4 runs (5 atoms, 100 k-points): from 7 s (bands at 60 k-points) to 9 s (bands at 19 k-points) on 4 vCPUs (AMD EPYC), summing to 31 s.", "Our DFT code, HSE06 single point with band energies (5 atoms, 121 k-points, bands at 3 k-points): 56 s on 16 vCPUs (AMD EPYC).", "Our DFT code, r²SCAN single point with band energies (5 atoms, 169 k-points, bands at 4 k-points): 7 s on 4 vCPUs (AMD EPYC).", "Our DFT code, r²SCAN DFPT Γ-point phonons, permittivity and Born charges with their ground state (5 atoms, 242 k-points, further k-points of its own for the field's response): 38 s on 16 vCPUs (AMD EPYC).", "pydefect, finite-size charge corrections, 10 runs: 2 s each on 4 vCPUs, summing to 20 s.", "Its runs, timed or not, include those on the perfect crystal, and any on an element, but not those behind its hull of competing phases."]}}